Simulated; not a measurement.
{"formula": "Fe2NbV3(PO4)6", "space_group": "P1", "property": "effective masses", "method": {"name": "r²SCAN+U without spin–orbit coupling or phonons, as the bare bands' conductivity masses, averaged over each edge's carriers at 300 K", "program": "The DFT code and BoltzTraP2 26.3.1"}, "notes": ["A carrier's mass is the harmonic mean over directions.", "The distance to the next band is the least at one k-point, among the states within 0.1 eV of the edge.", "A density-of-states mass is that of one band with both spins which would hold as many carriers.", "The moments are held in their order, which a real crystal may have lost at 300 K. Another order, even of nearly the same energy, can halve or double a heavy mass.", "Values are capped at 50 mₑ. A heavier mass is only rough, and the interpolation's noise can make it far too light.", "These masses can depend strongly on the U, and with the same U two codes differed by a quarter in one of our tests. Real carriers in such a crystal may hop as small polarons, which are left out.", "Coordinates of k are in the reciprocal axes of the conventional cell.", "The remaining notes are on the crystal's structure and ground state.", "In our tests on oxides, the gap in r²SCAN with a U missed measured ones by 0.5 eV on average, and was about as often too wide as too narrow.", "r²SCAN+U can choose the wrong magnetic order, or give one to a crystal that really has none.", "With a U, an order of the d orbitals can distort a crystal far more than it really does."], "caution": "Some of these results are doubtful; see the notes after them.", "values": {"electron_mass_mₑ": "over 50", "electron_masses_by_direction_mₑ": {"at 14° from b": "over 50", "at 11° from [1−11]": "over 50", "at 11° from [10−1]": "over 50"}, "electron_density_of_states_mass_mₑ": 19, "effective_density_of_conduction_states_at_300_K_per_cm3": 2.1e+21, "conduction_bottom_at": "near k = (0.33, −0.2, 0.4)", "distance_to_the_next_conduction_band_of_its_spin_eV": 0.02, "distance_to_the_conduction_bottom_of_the_other_spin_eV": 0.01, "hole_mass_mₑ": 35, "hole_masses_by_direction_mₑ": {"at 19° from the normal to the ab plane": 20, "at 5° from a": 47, "at 17° from [1−1−1]": "over 50"}, "hole_density_of_states_mass_mₑ": 11, "effective_density_of_valence_states_at_300_K_per_cm3": 8.8e+20, "valence_top_at": "zone-boundary point k = (0.5, 0, 0.5)", "distance_to_the_next_valence_band_of_its_spin_eV": 0.07, "distance_to_the_valence_top_of_the_other_spin_eV": 0.04}, "structure": {"cell": {"a": 8.447, "b": 8.586, "c": 8.601, "alpha": 60.08, "beta": 60.72, "gamma": 60.69}, "sites": [["Fe", "1a", 0, 0, 0], ["Fe", "1a", 0.4983, 0.5027, 0.5057], ["Nb", "1a", 0.3556, 0.3556, 0.3559], ["V", "1a", 0.1398, 0.1383, 0.1421], ["V", "1a", 0.6429, 0.6419, 0.6413], ["V", "1a", 0.8555, 0.8595, 0.8584], ["P", "1a", 0.0395, 0.7512, 0.461], ["P", "1a", 0.2445, 0.5429, 0.9509], ["P", "1a", 0.4546, 0.035, 0.7543], ["P", "1a", 0.5444, 0.9532, 0.2474], ["P", "1a", 0.7533, 0.459, 0.037], ["P", "1a", 0.9463, 0.2458, 0.5417], ["O", "1a", 0.0086, 0.8038, 0.6182], ["O", "1a", 0.0551, 0.9103, 0.2654], ["O", "1a", 0.0869, 0.736, 0.9463], ["O", "1a", 0.1105, 0.3178, 0.4909], ["O", "1a", 0.1835, 0.3842, 0.9949], ["O", "1a", 0.2433, 0.589, 0.4359], ["O", "1a", 0.2562, 0.0525, 0.9105], ["O", "1a", 0.3149, 0.491, 0.115], ["O", "1a", 0.3877, 0.9981, 0.1803], ["O", "1a", 0.4072, 0.5624, 0.7601], ["O", "1a", 0.4331, 0.2359, 0.5904], ["O", "1a", 0.4912, 0.1156, 0.3171], ["O", "1a", 0.4988, 0.8866, 0.6819], ["O", "1a", 0.5572, 0.7625, 0.4111], ["O", "1a", 0.5897, 0.4332, 0.2373], ["O", "1a", 0.6104, 0.0062, 0.8149], ["O", "1a", 0.6812, 0.4989, 0.887], ["O", "1a", 0.7402, 0.9496, 0.0918], ["O", "1a", 0.7523, 0.4068, 0.5594], ["O", "1a", 0.8078, 0.6166, 0.0086], ["O", "1a", 0.8906, 0.6757, 0.4991], ["O", "1a", 0.9104, 0.2627, 0.0573], ["O", "1a", 0.9443, 0.0877, 0.7354], ["O", "1a", 0.9919, 0.1842, 0.3858]], "relaxed_in": "r²SCAN+U (U = 2.5 eV on Fe and 1 eV on V)", "starting_structure": "a calculated one from the Materials Project"}, "ground_state": {"method": "r²SCAN+U", "program": "dft", "energy_above_hull_meV_per_atom": 24, "magnetic_order": "ferrimagnetic", "kind_of_order_is_decided_in_this_method": false}, "notes_on_the_results": {"notes": ["Electrons, whose edge lies at a point near k = (0.33, −0.2, 0.4): 74 mₑ at 14° from b, 90 at 11° from [1−11] and 180 at 11° from [10−1], with a harmonic mean of 99. Their density-of-states mass, that of one band with both spins which would hold as many carriers as all their valleys do, is 19.3 mₑ. At the edge's own wavevector, the next band of its spin lies 0.12 eV higher. Among the states within 0.1 eV of the edge, that vertical distance falls to about 0.02 eV. The other spin's edge lies about 0.01 eV higher.", "The valence band comes within 0.02 eV of its top at a point near k = (0.33, −0.2, 0.4) too.", "Holes, whose edge lies at the zone-boundary point k = (0.5, 0, 0.5): 20.4 mₑ at 19° from the normal to the ab plane, 46.7 at 5° from a and 66 at 17° from [1−1−1], with a harmonic mean of 35.0. Their band comes within 0.02 eV of that edge at a point near k = (0.33, −0.2, 0.4), where the gap counts as direct. Their density-of-states mass, that of one band with both spins which would hold as many carriers as all their valleys do, is 10.7 mₑ. At the edge's own wavevector, the next band of its spin lies 0.18 eV lower. Among the states within 0.1 eV of the edge, that vertical distance falls to about 0.07 eV. The other spin's edge lies about 0.04 eV lower.", "HSE06 puts the conduction bottom at zone-boundary point k = (0.5, 0.5, 0), so the electrons' masses may differ from these.", "HSE06 puts the valence top at zone-boundary point k = (0, 0.5, 0), so the holes' masses may differ from these.", "The gap of these bands, 1.49 eV, is well under HSE06's, 2.56, but HSE06 can overstate the gaps of such compounds, so either may be the nearer.", "The remaining notes are on the crystal's structure and ground state.", "The crystal's relaxation began in space group R3 with 36 atoms in the primitive cell, and didn't keep that symmetry.", "The magnetic order is undecided, since the lowest states are too close to rank with confidence."], "on_the_method": {"known_error": "We have no test on magnets or on bands as narrow as its electrons' and holes', whose masses depend strongly on the functional and the U, and whose real carriers often hop as small polarons."}}, "run_times": {"this_property": ["r²SCAN+U single point with band energies, 5 runs (36 atoms, 144 k-points, spin-polarised): from 2.1 min (bands at 1 k-point) to 7.4 min (bands at 320 k-points) on 16 vCPUs (AMD EPYC), summing to 25 min.", "BoltzTraP2, band interpolation and Boltzmann transport (36 atoms, 15 bands, 270 irreducible k-points): 6 s on 4 vCPUs (AMD EPYC).", "Together these used 6.7 vCPU-hours."]}}